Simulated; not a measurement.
{"formula": "BaSrCa2Sb2O", "space_group": "I4mm", "property": "band gap", "method": {"name": "HSE06, without phonons or spin–orbit coupling, but for the values that name the coupling", "program": "dft", "known_error": "In our tests on 150 semiconductors to which it gave 1 to 4 eV, HSE06 missed the measured gap by 0.3 eV on average, and was up to about 1 eV too narrow in ionic ones."}, "notes": ["The change that spin–orbit coupling makes to the gap is from HSE06 made self-consistent with it.", "In our tests on 16 gaps under 4 eV, HSE06 with the coupling was 0.2 eV narrower than measured on average, and it can be 1 eV narrower in an ionic crystal.", "Coordinates of k are in the reciprocal axes of the conventional cell."], "values": {"band_gap_eV": 1.2, "gap_type": "direct", "valence_top_at": "zone-boundary point k = (0, 0, 1)", "conduction_bottom_at": "zone-boundary point k = (0, 0, 1)", "least_direct_gap_eV": 1.2, "band_gap_with_spin_orbit_eV": 0.98, "least_direct_gap_with_spin_orbit_eV": 0.98}, "structure": {"cell": {"a": 4.823, "c": 17.336}, "sites": [["Ba", "2a", 0, 0, 0], ["Sr", "2a", 0, 0, 0.3303], ["Ca", "4b", 0, 0.5, 0.1719], ["Sb", "2a", 0, 0, 0.5415], ["Sb", "2a", 0, 0, 0.8003], ["O", "2a", 0, 0, 0.1794]], "relaxed_in": "r²SCAN+rVV10", "starting_structure": "a calculated one from the Open Quantum Materials Database"}, "ground_state": {"method": "r²SCAN+rVV10", "program": "dft", "energy_above_hull_meV_per_atom": 4, "band_gap_eV": 0.94, "band_gap_with_spin_orbit_eV": 0.74, "magnetic_order": "none"}, "run_times": {"this_property": ["HSE06 single point (7 atoms, 72 k-points): 14 s on 16 vCPUs (AMD EPYC).", "HSE06 single point with band energies (7 atoms, 25 k-points, bands at 1 k-point): 12 s on 16 vCPUs (AMD EPYC).", "HSE06+SOC single point with band energies (7 atoms, 25 k-points, bands at 1 k-point): 73 s on 16 vCPUs (AMD EPYC).", "Together these used 26 vCPU-minutes."]}}